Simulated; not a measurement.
{"formula": "NaHf2(AsO4)3", "space_group": "R-3c", "property": "point defect", "of": {"defect": "Pr on Na's site"}, "method": {"name": "HSE06 supercell at one k-point, with the atoms held where r²SCAN left them after a search in PBEsol, and corrected for its size, with the 4f electrons of Pr held in the core, as many as Pr³⁺ has", "program": "VASP 6.6.1, with our DFT code for the band gap and the permittivities, and pydefect 0.10.1 for the correction", "known_error": "This sort of defect wasn't checked systematically, but donors' levels deeper than 0.1 eV were 0.3 eV from measured ones on average, and anion vacancies' 0.5 eV; any level at which the 4f shell of Pr gains or loses an electron is missing, and so is any charge that needs one."}, "notes": ["Charges from +2 to −2 were calculated, in a supercell of 108 atoms whose images lie 9.3 Å apart. There, at one mean-value k-point, away from Γ, VASP relaxed 18 defect structures with PBEsol, and then, with r²SCAN, the best at each charge that the defect held. A relaxation stops, often at its first step in the second functional, once it is predicted to gain under 4 meV more in the first or 8 meV in the second, and that gain is counted. One that runs out of steps may have up to 50 meV left. The size correction (after Kumagai and Oba) uses a static permittivity of 8.4 to 9.5 by axis.", "The 4f electrons of Pr are held in the core, so any band edge, level or trapping that they would bring is left out.", "Only the nearest neighbours are listed, so longer bonds may be left out.", "The remaining notes are on the crystal's structure and ground state.", "The gap in r²SCAN is typically 20 to 30% too narrow, by our tests."], "caution": "Some of these results are doubtful; see the notes after them.", "structure": {"cell": {"a": 9.168, "c": 22.932}, "sites": [["Na", "6b", 0, 0, 0], ["Hf", "12c", 0, 0, 0.1426], ["As", "18e", 0.2909, 0, 0.25], ["O", "36f", 0.0111, 0.1923, 0.1902], ["O", "36f", 0.0227, 0.1838, 0.9166]], "relaxed_in": "r²SCAN", "starting_structure": "a calculated one from the Materials Cloud three-dimensional crystals database, as copied in the data set Massive Atomic Diversity"}, "values": {"host_band_gap_eV": 6.2, "stable_charges": [2, 0, -2], "transition_levels": [{"charges": "+2/0", "above_valence_band_eV": 3.63, "below_conduction_band_eV": 2.57}, {"charges": "0/-2", "above_valence_band_eV": 4.26, "below_conduction_band_eV": 1.94}]}, "ground_state": {"method": "r²SCAN", "program": "our DFT code", "energy_above_hull_meV_per_atom": 0, "magnetic_order": "none"}, "notes_on_the_results": {"notes": ["VASP then ran HSE06 on five of the defect's structures and on the perfect cell, with the atoms held. Those are the states that were stable in r²SCAN or might become so, and the hybrid hasn't tested any other charge. The valence-band top is the perfect cell's highest level, moved by r²SCAN's step from its k-point to the true top, and the gap of 6.2 eV is HSE06's by our DFT code. These values leave out spin–orbit coupling, which hardly changes the ground state's gap.", "As the Fermi level rises through the gap, the defect's charge goes from +2 to 0, then −2. (+2/0) lies 3.63 eV above the valence-band top and 2.57 eV below the conduction-band bottom. It takes more than one electron at once (negative U), and there the charge +1 lies 0.81 eV higher. (0/−2) lies 4.26 eV above the valence-band top and 1.94 eV below the conduction-band bottom. It takes more than one electron at once (negative U), and there the charge −1 lies 0.94 eV higher.", "Counting from the valence-band top, the study from r²SCAN's energies, in the same gap, has (+2/0) at 3.50 eV; (0/−2) at 4.10 eV.", "At a charge of +2, it has 6 O at 2.45 Å, where Na had 6 O at 2.49 Å. At a charge of 0, it has 5 O at 2.24 to 2.50 Å, where Na had 6 O at 2.49 Å (of which 2 O are now 2.90 to 3.04 Å away), and lies 1.0 Å off the site, and one O atom has moved 1.3 Å off its site. At a charge of −2, it has 5 O at 2.26 to 2.50 Å, where Na had 6 O at 2.49 Å (of which 3 O are now 2.76 to 3.21 Å away), and lies 1.2 Å off the site, and 2 O atoms have moved 1.4 to 1.6 Å off their sites.", "At a charge of −2, HSE06 leaves a force of 0.7 eV/Å, net of any in the perfect cell, on an atom, so that state might gain up to some tenths of an eV by relaxing.", "HSE06 often makes so wide a gap too narrow, by a few tenths of an eV or, in the widest, by over 2 eV, so levels may lie further from one edge or both than is given, and one just inside the true gap may be missed."]}, "run_times": {"this_property": ["Our DFT code, HSE06 single point (36 atoms, 2×2×2 k-mesh): 71 s on 16 vCPUs (AMD EPYC).", "Our DFT code, r²SCAN single point with band energies (36 atoms, 50 k-points, bands at 4 k-points): 10 s on 16 vCPUs (AMD EPYC).", "Our DFT code, r²SCAN DFPT Γ-point phonons, permittivity and Born charges with their ground state (36 atoms, 16 k-points, further k-points of its own for the field's response): 96 s on 16 vCPUs (AMD EPYC).", "pydefect, finite-size charge corrections, 23 runs: 2 to 3 s each on 4 vCPUs, summing to 54 s.", "Its runs, timed or not, include those on the perfect crystal, and the semilocal search for the defect's structures."]}}